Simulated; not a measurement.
{"material": "ZrO2 with Y on 12.5% of the cation sites and W on 6.25% of the cation sites, stress-free", "series": ["Fluorite oxides with 4 Y on cation sites and 2 W on cation sites, in a cell of 32 formula units, stress-free: the host changes", "ZrO2 with 4 X on cation sites and 2 W on cation sites, in a cell of 32 formula units, stress-free: the element X changes", "ZrO2 with 2n Y on cation sites and n W on cation sites, in a cell of 32 formula units, stress-free: the number n changes"], "method": "Plane-wave PAW DFT in our DFT code, with static nuclei, in a neutral periodic cell of 32 formula units, Zr26Y4W2O64. Structures were searched with the learned potential PET-MAD, which also proposed the steps, and relaxed on r²SCAN+rVV10's forces at the k-point (¼, ¼, ¼). Values in r²SCAN, PBEsol and LDA are each relaxed again in that functional, on its own lattice, and HSE06's are single points on the r²SCAN+rVV10 structures. Energies, gaps and charges are taken on four k-points that include Γ, after a search for lower electronic states, which also tries spin in the main method, and in the others if the gap is narrow. A gap is between the last filled and the first empty level there, a defect's included. The smooth cutoff is centred at 570 eV, or 510 eV in HSE06. The cell's edges are free and its angles held, but for the monoclinic phase's own. The polar phase's long axis is a, its polar and spacer layers alternate along b, and its polar axis is c. Space groups are those of the pure oxides. Each phase was tested for a plateau by relaxing its atoms further, towards 0.001 eV/Å, and then its cell if they moved, and any fall of over 0.5 meV per formula unit was kept. The cations are in one fixed quasi-random arrangement. Coordinations are Hoppe's effective ones, with their weighted bond lengths. The search for the tetragonal phase leans against forms in which Hf and Zr lose their eighth bond, and of two searches for a sevenfold phase, one that keeps it whole is preferred to one that half collapses. Two cells' levels are lined up by the mean electrostatic potential at their O atoms. There is no vibrational, surface or interface energy.", "known_errors": ["The checks against measurements give mean differences, for r²SCAN+rVV10 unless another method is named. Our marks were set beforehand. A value's is in brackets, and changes between compositions or stresses have to be within 50% of their size, with 80% going the right way.", "The polar phase's lattice constants, against measured ones of HfO2 with Ce, Y or Zr and of ZrO2: 0.6% off on 16 values (mark 1%). This met our marks.", "The HSE06 gap, against a film of Hf0.5Zr0.5O2: 6% too high on 1 value (mark 10%). This met our marks.", "The tetragonal phase's energy over the monoclinic's at 0 K, against the heats of that change in hot HfO2 and ZrO2: 28% too high on 2 values (mark 30%); the change is 98% off. This missed our marks.", "Whether the dopants with which one lab found a high remanent polarisation (Y, La, Sr, Ba, Nd, Sm and Er) favour polar over monoclinic HfO2, at 6.25%, more than those with a low one (Al, Ga, In, Mg, Co and Ni): 42 of 42 pairs go the right way. This met our marks. The order within either group wasn't tested.", "Which way HfO2's phases move with more Y, Sr, Ba, Mg or Ce, against experiment: 5 of 6 go the right way. This met our marks. The wrong one is Mg's.", "Other dopants weren't checked, nor the effects of vacancies or strain.", "VASP's r²SCAN+rVV10 differs by 6% on 23 energies (of 36 meV per formula unit on average).", "In undoped crystals, on 33 energies (of 47 meV per formula unit on average), the differences from the RPA are 6% for r²SCAN+rVV10, 33% for r²SCAN, 13% for PBEsol, 35% for LDA and 50% for HSE06.", "A doped cell's stress-free phases are searched twice, the second time harder. So a lower form may remain.", "Another quasi-random arrangement of the dopants changed 84 energies between phases by 24% on average, and 28 meV per formula unit at most."], "doubts": ["Some of these results are doubtful; see the notes after them."], "energy_over_the_polar_phase_meV_per_formula_unit": {"monoclinic (P2₁/c)": {"r²SCAN+rVV10": -27.5, "r²SCAN": -40.3, "PBEsol": -46.2, "LDA": -36.1, "HSE06": -50.3, "methods_agree_on_the_sign": "yes"}, "antipolar orthorhombic (Pbca)": {"r²SCAN+rVV10": -7.2, "r²SCAN": -1.9, "PBEsol": -5.3, "LDA": -8.9, "HSE06": 1.5, "methods_agree_on_the_sign": "too close to tell"}, "tetragonal (P4₂/nmc)": {"r²SCAN+rVV10": -26.1, "r²SCAN": -23.6, "PBEsol": -22.9, "LDA": -34.6, "HSE06": -24.8, "methods_agree_on_the_sign": "yes"}}, "lowest_of_these": {"r²SCAN+rVV10": "monoclinic or tetragonal (within 2 meV)", "r²SCAN": "monoclinic", "PBEsol": "monoclinic", "LDA": "monoclinic or tetragonal (within 2 meV)", "HSE06": "monoclinic"}, "r²SCAN+rVV10_over_the_polar_phase_in_two_other_quasi_random_arrangements_searched_once_meV_per_formula_unit": [{"monoclinic": -20.1, "antipolar": -3.3, "tetragonal": -7.8}, {"monoclinic": -16.0, "antipolar": -13.6, "tetragonal": -24.7}], "changes": {"from": "ZrO2, stress-free", "the monoclinic (P2₁/c) phase's energy over the polar phase's, in meV per formula unit": {"r²SCAN+rVV10": 6.7, "r²SCAN": 10.1, "PBEsol": 6.5, "LDA": 3.4, "HSE06": 12.4, "methods_agree_on_the_sign": "yes"}, "the antipolar orthorhombic (Pbca) phase's energy over the polar phase's, in meV per formula unit": {"r²SCAN+rVV10": 6.6, "r²SCAN": 8.1, "PBEsol": 5.9, "LDA": 4.3, "HSE06": 8.9, "methods_agree_on_the_sign": "yes"}, "the tetragonal (P4₂/nmc) phase's energy over the polar phase's, in meV per formula unit": {"r²SCAN+rVV10": -52.9, "r²SCAN": -54.0, "PBEsol": -48.9, "LDA": -44.7, "HSE06": -56.5, "methods_agree_on_the_sign": "yes"}, "the polar phase's gap, in eV": {"r²SCAN+rVV10": -1.58, "r²SCAN": -1.55, "PBEsol": -1.43, "LDA": -1.51, "HSE06": -1.68, "methods_agree_on_the_sign": "yes"}, "the polar phase's last filled and first empty levels, in eV": {"HSE06": [0.08, -1.6]}}, "phases": {"polar orthorhombic (Pca2₁)": {"search": "PET-MAD relaxed 51 starts, of which 51 kept this phase, and r²SCAN+rVV10 refined 2.", "r²SCAN+rVV10": {"a_b_c_A": [5.302, 5.089, 5.109], "volume_per_cation_site_A3": 34.46, "by_element": {"Y": {"coordination": 6.7, "bond_A": 2.267, "bader_charge_e": 2.25}, "Zr": {"coordination": 6.6, "bond_A": 2.143, "bader_charge_e": 2.69}, "W": {"coordination": 5.5, "bond_A": 1.928, "bader_charge_e": 3.12}, "O": {"coordination": 3.2, "bond_A": 2.128, "bader_charge_e": -1.33}}, "mean_anion_shifts_from_fluorite_A": {"tetragonal_along_a": 0.361, "polar_along_c": 0.271, "antipolar_along_c": 0.269}, "rms_shift_from_the_pure_phase_A": 0.12}, "r²SCAN": {"a_b_c_A": [5.321, 5.102, 5.124]}, "PBEsol": {"a_b_c_A": [5.286, 5.078, 5.098]}, "LDA": {"a_b_c_A": [5.236, 5.041, 5.056]}, "gap_eV": {"r²SCAN+rVV10": 2.82, "r²SCAN": 2.85, "PBEsol": 2.44, "LDA": 2.39, "HSE06": 3.84}}, "monoclinic (P2₁/c)": {"search": "PET-MAD relaxed 51 starts, of which 51 kept this phase, and r²SCAN+rVV10 refined 3.", "r²SCAN+rVV10": {"a_b_c_A": [5.289, 5.149, 5.252], "angles_deg": [90.0, 90.0, 98.9], "volume_per_cation_site_A3": 35.33, "by_element": {"Y": {"coordination": 6.8, "bond_A": 2.258, "bader_charge_e": 2.24}, "Zr": {"coordination": 6.6, "bond_A": 2.142, "bader_charge_e": 2.68}, "W": {"coordination": 6.2, "bond_A": 1.969, "bader_charge_e": 3.13}, "O": {"coordination": 3.3, "bond_A": 2.134, "bader_charge_e": -1.33}}}, "r²SCAN": {"a_b_c_A": [5.346, 5.177, 5.243], "angles_deg": [90.0, 90.0, 99.3]}, "PBEsol": {"a_b_c_A": [5.303, 5.152, 5.23], "angles_deg": [90.0, 90.0, 99.5]}, "LDA": {"a_b_c_A": [5.239, 5.106, 5.2], "angles_deg": [90.0, 90.0, 99.3]}, "gap_eV": {"r²SCAN+rVV10": 2.89, "r²SCAN": 2.84, "PBEsol": 2.47, "LDA": 2.49, "HSE06": 3.91}, "last_filled_and_first_empty_levels'_shifts_from_the_polar_phase_eV": {"HSE06": [0.0, 0.07]}}, "antipolar orthorhombic (Pbca)": {"search": "PET-MAD relaxed 51 starts, of which 51 kept this phase, and r²SCAN+rVV10 refined 2.", "r²SCAN+rVV10": {"a_b_c_A": [5.278, 5.061, 5.108], "volume_per_cation_site_A3": 34.1, "by_element": {"Y": {"coordination": 6.9, "bond_A": 2.269, "bader_charge_e": 2.25}, "Zr": {"coordination": 6.7, "bond_A": 2.147, "bader_charge_e": 2.69}, "W": {"coordination": 6.1, "bond_A": 1.96, "bader_charge_e": 3.13}, "O": {"coordination": 3.3, "bond_A": 2.135, "bader_charge_e": -1.33}}}, "r²SCAN": {"a_b_c_A": [5.288, 5.077, 5.123]}, "PBEsol": {"a_b_c_A": [5.264, 5.05, 5.097]}, "LDA": {"a_b_c_A": [5.225, 5.012, 5.054]}, "gap_eV": {"r²SCAN+rVV10": 2.83, "r²SCAN": 2.86, "PBEsol": 2.45, "LDA": 2.4, "HSE06": 3.86}, "last_filled_and_first_empty_levels'_shifts_from_the_polar_phase_eV": {"HSE06": [-0.1, -0.07]}}, "tetragonal (P4₂/nmc)": {"search": "PET-MAD relaxed 67 starts, of which 67 kept this phase, and r²SCAN+rVV10 refined 4.", "r²SCAN+rVV10": {"a_b_c_A": [5.228, 5.131, 5.107], "volume_per_cation_site_A3": 34.25, "by_element": {"Y": {"coordination": 7.5, "bond_A": 2.306, "bader_charge_e": 2.26}, "Zr": {"coordination": 6.7, "bond_A": 2.154, "bader_charge_e": 2.7}, "W": {"coordination": 4.9, "bond_A": 1.865, "bader_charge_e": 3.12}, "O": {"coordination": 3.2, "bond_A": 2.131, "bader_charge_e": -1.33}}, "rms_shift_from_the_pure_phase_A": 0.25, "share_of_Hf_and_Zr_with_eight_bonds_of_those_that_vacancies_allow": 0.69}, "r²SCAN": {"a_b_c_A": [5.26, 5.141, 5.116]}, "PBEsol": {"a_b_c_A": [5.205, 5.121, 5.096]}, "LDA": {"a_b_c_A": [5.132, 5.083, 5.057]}, "gap_eV": {"r²SCAN+rVV10": 3.39, "r²SCAN": 3.42, "PBEsol": 3.03, "LDA": 2.93, "HSE06": 4.46}, "last_filled_and_first_empty_levels'_shifts_from_the_polar_phase_eV": {"HSE06": [-0.14, 0.49]}}, "non-polar orthorhombic (Pbcn)": {"search": "PET-MAD relaxed 27 starts, of which 0 kept this phase, and r²SCAN+rVV10 refined 2.", "not_found": "In r²SCAN+rVV10 it relaxed to a structure nearer to the tetragonal phase. It ended 0.25 Å rms from the pure tetragonal phase, with 1 atom over 0.7 Å from its sites, and 10% of the way to the antipolar phase. That end lies at -26.0 meV per formula unit from the polar phase."}}, "r²SCAN+rVV10_structure_of_the_polar_phase": {"cell_A": [[10.603, 0.0, 0.0], [0.0, 10.179, 0.0], [0.0, 0.0, 10.218]], "fractional_positions": {"Y": "0.0140 0.0062 0.9966; 0.5112 0.5049 0.5062; 0.4878 0.7445 0.7497; 0.7374 0.5082 0.2534", "Zr": "0.0126 0.0096 0.5019; 0.9825 0.2408 0.2496; 0.9886 0.2437 0.7504; 0.0154 0.5083 0.9982; 0.0131 0.5136 0.5001; 0.9813 0.7433 0.2538; 0.9818 0.7443 0.7509; 0.2279 0.0033 0.2534; 0.2351 0.0092 0.7480; 0.2616 0.2428 0.9929; 0.2626 0.2392 0.4988; 0.2351 0.5129 0.7458; 0.2689 0.7446 0.9985; 0.2632 0.7427 0.5011; 0.5210 0.0068 0.0002; 0.5124 0.0011 0.5037; 0.4858 0.2410 0.7519; 0.5143 0.5097 0.9916; 0.4869 0.7404 0.2462; 0.7385 0.0055 0.2495; 0.7358 0.0132 0.7471; 0.7690 0.2413 0.0018; 0.7712 0.2482 0.5057; 0.7358 0.5095 0.7509; 0.7652 0.7369 0.9977; 0.7614 0.7428 0.5001", "W": "0.2337 0.5098 0.2471; 0.4891 0.2319 0.2572", "O": "0.1416 0.1486 0.1300; 0.1133 0.1438 0.3776; 0.1362 0.1444 0.6231; 0.1245 0.1521 0.8705; 0.0731 0.4193 0.1895; 0.1938 0.4145 0.4121; 0.0744 0.4075 0.6703; 0.1824 0.4089 0.9267; 0.1488 0.6339 0.1318; 0.1159 0.6397 0.3711; 0.1298 0.6477 0.6244; 0.1152 0.6427 0.8772; 0.0712 0.9014 0.1837; 0.1797 0.9104 0.4292; 0.0641 0.9125 0.6797; 0.1879 0.9020 0.9183; 0.3965 0.1319 0.1327; 0.3639 0.1041 0.3708; 0.3840 0.1140 0.6217; 0.3675 0.1021 0.8793; 0.3061 0.3614 0.1832; 0.4334 0.3255 0.4035; 0.3238 0.3490 0.6636; 0.4275 0.3403 0.9283; 0.3800 0.5954 0.1301; 0.3500 0.6034 0.3623; 0.3688 0.6102 0.6229; 0.3653 0.6036 0.8788; 0.3190 0.8448 0.1783; 0.4320 0.8358 0.4283; 0.3157 0.8535 0.6659; 0.4344 0.8396 0.9451; 0.6355 0.1434 0.1289; 0.6041 0.1445 0.3650; 0.6361 0.1517 0.6202; 0.6156 0.1437 0.8752; 0.5512 0.3780 0.1813; 0.6826 0.4002 0.4349; 0.5694 0.4089 0.6997; 0.6821 0.4075 0.9412; 0.6225 0.6392 0.1211; 0.6137 0.6545 0.3750; 0.6421 0.6405 0.6253; 0.6236 0.6384 0.8776; 0.5671 0.9113 0.1815; 0.6828 0.9174 0.4316; 0.5690 0.9247 0.6764; 0.6814 0.9089 0.9278; 0.8811 0.1040 0.1314; 0.8622 0.1129 0.3771; 0.8882 0.1092 0.6272; 0.8628 0.1144 0.8711; 0.8285 0.3379 0.1713; 0.9390 0.3457 0.4267; 0.8245 0.3448 0.6795; 0.9381 0.3410 0.9290; 0.8934 0.6145 0.1218; 0.8695 0.6132 0.3815; 0.8857 0.6086 0.6266; 0.8678 0.5979 0.8759; 0.8132 0.8383 0.1789; 0.9295 0.8474 0.4255; 0.8156 0.8447 0.6763; 0.9239 0.8311 0.9224"}}, "notes_on_the_results": {"doubts": ["The cell that is listed as tetragonal is so only on average. It has distorted with the cell's own period, and only 69% of the Hf and Zr that could have eight bonds keep them. An undistorted tetragonal phase would lie higher."]}, "run_times": ["one phase's search with PET-MAD, and its r²SCAN+rVV10 relaxations in our DFT code, 20 runs (96 atoms): 131 to 800 s each on 8 vCPUs (AMD EPYC, AMD EPYC 9755, Intel Xeon).", "tighter r²SCAN+rVV10 relaxations of the phases in our DFT code, 12 runs (96 atoms): 44 to 96 s each on 8 vCPUs (AMD EPYC 9755, Intel Xeon 6975P-C).", "r²SCAN+rVV10 single points in our DFT code, with a search for lower electronic states and Bader charges (96 atoms): 1,848 s on 8 vCPUs (AMD EPYC 9755).", "the phases, bands and saddle relaxed again in r²SCAN, in our DFT code, with steps from PET-MAD (96 atoms): 3,647 s on 8 vCPUs (AMD EPYC 9755).", "tighter r²SCAN relaxations of the phases in our DFT code (96 atoms): 188 s on 8 vCPUs (AMD EPYC 9755).", "r²SCAN single points in our DFT code, with a search for lower electronic states (96 atoms): 668 s on 8 vCPUs (AMD EPYC 9755).", "the phases, bands and saddle relaxed again in PBEsol, in our DFT code, with steps from PET-MAD (96 atoms): 1,287 s on 8 vCPUs (AMD EPYC 9755).", "tighter PBEsol relaxations of the phases in our DFT code (96 atoms): 152 s on 8 vCPUs (AMD EPYC 9755).", "PBEsol single points in our DFT code, with a search for lower electronic states (96 atoms): 269 s on 8 vCPUs (AMD EPYC 9755).", "the phases, bands and saddle relaxed again in LDA, in our DFT code, with steps from PET-MAD (96 atoms): 4,015 s on 8 vCPUs (AMD EPYC 9755).", "tighter LDA relaxations of the phases in our DFT code (96 atoms): 182 s on 8 vCPUs (AMD EPYC 9755).", "LDA single points in our DFT code, with a search for lower electronic states (96 atoms): 156 s on 8 vCPUs (AMD EPYC 9755).", "HSE06 single points in our DFT code, with a search for lower electronic states, 2 runs (96 atoms): 35 to 56 s each on one H100.", "r²SCAN+rVV10 single points in our DFT code, with a search for lower electronic states, 2 runs (96 atoms): 202 to 220 s each on 8 vCPUs (AMD EPYC 9755)."]}